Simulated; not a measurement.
{"formula": "BaSiO3", "space_group": "R-3m", "property": "Seebeck coefficient against doping and temperature", "of": {"carriers": "electrons"}, "method": {"name": "Boltzmann equation at a constant relaxation time, on r²SCAN's bands with spin–orbit coupling", "program": "The DFT code and BoltzTraP2 26.3.1"}, "notes": ["BoltzTraP2 interpolated the bands from 81 k-points that symmetry leaves distinct, and misses further points near the edges by about 1 meV.", "Each mass is that of one parabolic band with as many electrons and the same conductivity or Seebeck coefficient.", "The values without an axis are for grains of all orientations side by side.", "While one sign of carrier conducts, the coefficient depends on how the relaxation time changes with energy, and not on its length. The second set of values has scattering in proportion to the density of states, which in doped crystals missed measurements by more, nearly always falling short, and sometimes had the wrong sign.", "The highest power factor is sought among the dopings of 10¹⁷ to 10²¹ per cm³ that give the coefficient the carriers' own sign, and leave the Fermi level within 0.5 eV of the gap.", "Doping only moves the Fermi level in the static crystal's bands, which is crude at 10²¹ per cm³. Phonon drag and polarons are left out, and whether the crystal can be so doped or so heated isn't calculated.", "The remaining notes are on the crystal's structure and ground state.", "A real form can lie above another if it is made at high pressure or temperature. DFT can also misrank two forms, as r²SCAN puts rutile above anatase, and hcp Co above bcc.", "The gap in r²SCAN is typically 20 to 30% too narrow, by our tests."], "caution": "Some of these results are doubtful; see the notes after them.", "structure": {"cell": {"a": 5.552, "c": 19.967}, "sites": [["Ba", "3a", 0, 0, 0], ["Ba", "6c", 0, 0, 0.2135], ["Si", "3b", 0, 0, 0.5], ["Si", "6c", 0, 0, 0.3806], ["O", "9e", 0.5, 0, 0], ["O", "18h", 0.1413, 0.8587, 0.5583]], "relaxed_in": "r²SCAN", "starting_structure": "a calculated one from the Materials Project"}, "values": {"net_doping_per_cm3": [1e+18, 1e+19, 1e+20, 1e+21], "seebeck_coefficient_microvolt_per_K": {"300 K": [-390, -200, -64, null], "600 K": [-482, -287, -118, null], "900 K": [-539, -342, -162, null]}, "seebeck_coefficient_with_scattering_by_density_of_states_microvolt_per_K": {"300 K": [-338, -156, -37, null], "600 K": [-428, -236, -75, null], "900 K": [-481, -285, -109, null]}, "seebeck_coefficient_by_axis_microvolt_per_K": {"a": {"300 K": [-391, -202, -65, null], "600 K": [-484, -290, -122, null], "900 K": [-543, -347, -167, null]}, "c": {"300 K": [-385, -196, -57, null], "600 K": [-472, -276, -104, null], "900 K": [-519, -322, -138, null]}}, "conductivity_over_relaxation_time_1e18_per_ohm_m_s": {"300 K": [0.065, 0.64, 6.0, null], "600 K": [0.062, 0.61, 5.8, null], "900 K": [0.059, 0.59, 5.6, null]}, "conductivity_over_relaxation_time_by_axis_1e18_per_ohm_m_s": {"a": {"300 K": [0.077, 0.77, 7.3, null], "600 K": [0.075, 0.75, 7.2, null], "900 K": [0.073, 0.73, 7.1, null]}, "c": {"300 K": [0.039, 0.39, 3.3, null], "600 K": [0.036, 0.35, 3.1, null], "900 K": [0.032, 0.32, 2.8, null]}}, "fermi_level_above_the_conduction_band_bottom_eV": {"300 K": [-0.05, 0.02, 0.17, null], "600 K": [-0.16, -0.03, 0.15, null], "900 K": [-0.29, -0.11, 0.12, null]}, "conductivity_mass_in_electron_masses": {"300 K": [0.44, 0.44, 0.47, null], "600 K": [0.46, 0.46, 0.48, null], "900 K": [0.48, 0.48, 0.5, null]}, "seebeck_mass_in_electron_masses": {"300 K": [0.45, 0.45, 0.47, null], "600 K": [0.46, 0.46, 0.48, null], "900 K": [0.47, 0.48, 0.49, null]}, "highest_power_factor_over_relaxation_time_1e10_W_per_m_K2_s": {"300 K": 2.9, "600 K": 8.2, "900 K": 15}, "doping_at_that_power_factor_per_cm3": {"300 K": 3e+19, "600 K": 9e+19, "900 K": 2e+20}, "seebeck_coefficient_at_that_power_factor_microvolt_per_K": {"300 K": -130, "600 K": -128, "900 K": -122}, "gap_of_these_bands_eV": 4.32}, "ground_state": {"method": "r²SCAN", "program": "dft", "energy_above_hull_meV_per_atom": 256, "magnetic_order": "none"}, "notes_on_the_results": {"notes": ["The bands have a gap of 4.32 eV, against a gap of 4.32 eV without spin–orbit coupling.", "Within 0.3 eV of their bottom, the conduction bands have minima at Γ (one valley).", "A null Seebeck coefficient at one doping is where the Fermi level would lie over 0.5 eV beyond the gap, which wasn't calculated.", "The remaining notes are on the crystal's structure and ground state.", "The crystal lies 256 meV per atom above another structure of this formula, one from the Materials Project in space group C2/c."], "on_the_method": {"known_error": "In our only tests with gaps over 1 eV in r²SCAN, on three oxides and TiCoSb, whose gaps reach 2.2 eV, it fell short of all 14 measured coefficients, typically by a third."}}, "run_times": {"this_property": ["r²SCAN+SOC single point with band energies, 3 runs (15 atoms, 4×4×4 k-mesh): from 11 s (bands at 22 k-points) to 17 s (bands at 32 k-points) on 16 vCPUs (AMD EPYC), summing to 43 s.", "BoltzTraP2, band interpolation and Boltzmann transport (15 atoms, 10 bands, 81 irreducible k-points): 5 s on 4 vCPUs (AMD EPYC).", "BoltzTraP2, band interpolation and search for valleys (15 atoms, 10 bands, 81 irreducible k-points): 2 s on 4 vCPUs (Intel Xeon).", "Together these used 12 vCPU-minutes."]}}